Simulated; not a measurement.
{"formula": "AgScF4", "space_group": "P2_1/c", "property": "relaxed structure and formation energy", "method": {"name": "r²SCAN", "program": "dft", "known_error": "On oxides and halides in our tests, it missed measured formation enthalpies by 0.07 eV per atom and volumes by 1% on average. Its competing phases and elements may have used any of our builds. Put on one zero, their energies agreed within 0.13 meV per atom in nine of ten, but about one magnetic run in fifty ended in another state."}, "notes": ["A learned potential took the relaxation's first steps, and DFT finished it. No distortion of lower symmetry was looked for, except any that an order of spins or orbitals brings, so the crystal may be unstable against one.", "The hull is built from a list of measured and predicted phases of these elements, in the same method. Most of those were relaxed by a learned potential and then loosely by DFT, which in a few left the potential's cell as it was.", "In our tests the cohesive energies of 22 transition metals missed by 0.4 eV per atom on average, and a compound carries its elements' errors in proportion.", "A label such as F1 counts that element's sites, in the structure's order.", "The formation energy is relative to fcc Ag, hcp Sc (ferromagnetic in r²SCAN, unlike the real metal; the moments lower that metal by about 40 meV per Sc atom) and F₂ molecules.", "Our list of phases has no other structure of this formula, so none was compared.", "r²SCAN puts Cu's and Ag's filled d levels too high, so such a compound's gap is typically 1 to 2 eV too narrow, and can close."], "values": {"formation_energy_eV_per_atom": -3.207, "energy_above_hull_meV_per_atom": 25, "cohesive_energy_eV_per_atom": 4.94, "band_gap_eV": 2.74, "gap_is_direct": false, "least_direct_gap_eV": 2.87, "density_g_per_cm3": 4.44, "volume_Å3_per_atom": 14.27, "magnetic_order": "none", "dimensions_of_bonding": 3, "is_polar": false, "nearest_neighbours_Å": {"Sc–F": 1.97, "Ag–F": 2.3}, "neighbours": {"Ag": "4 F (2 at 2.30 and 2 at 2.45 Å) [AgF₄ square, angles 79 to 101°]", "Sc": "6 F (2 at 1.97 and 4 at 2.05 Å) [ScF₆ octahedron]", "F1": "1 Sc at 1.97 Å and 2 Ag at 2.30 and 2.45 Å", "F2": "2 Sc at 2.05 Å (139° apart)"}, "shortest_distances_of_other_pairs_Å": {"Ag–Sc": 3.73, "Ag–Ag": 3.83, "Sc–Sc": 3.83}, "lowest_mixture_of_other_formulas": [{"formula": "Ag2ScF5", "space_group": "Pnma", "share_of_atoms": 0.667, "formation_energy_eV_per_atom": -2.72, "structure_is_by_analogy": true}, {"formula": "ScF3", "space_group": "Pm-3m", "share_of_atoms": 0.333, "formation_energy_eV_per_atom": -4.256, "structure_is_from": "the Materials Project"}], "energy_above_that_mixture_meV_per_atom": 25}, "structure": {"cell": {"a": 5.922, "b": 5.215, "c": 5.621, "beta": 99.43}, "sites": [["Ag", "2a", 0, 0, 0], ["Sc", "2d", 0.5, 0, 0.5], ["F", "4e", 0.1905, 0.1427, 0.3977], ["F", "4e", 0.3977, 0.6933, 0.2807]], "relaxed_in": "r²SCAN", "before_relaxation": {"source": "a calculated one from the Alexandria database", "space_group": "P2_1/c", "cell": {"a": 6.169, "b": 5.281, "c": 5.835, "beta": 103.26}, "sites": [["Ag", "2a", 0, 0, 0], ["Sc", "2d", 0.5, 0, 0.5], ["F", "4e", 0.1947, 0.1473, 0.3963], ["F", "4e", 0.4008, 0.7229, 0.2482]]}}, "notes_on_the_results": {"notes": ["Through its 4 F, Ag shares corners with 4 Ag (Ag–F–Ag 108°) and 4 Sc. Through its 6 F, Sc shares corners with 4 Ag and 4 Sc (Sc–F–Sc 139°).", "No moments survive from a start with parallel spins.", "The band gap is indirect, from the zone-boundary point k = (0.5, 0, 0) to Γ. The least direct gap lies at Γ. Here k is in the reciprocal axes of the conventional cell."]}, "run_times": {"relaxation_and_ground_state": ["The learned potential PET-MAD, first guess at the structure, which DFT may not use (12 atoms): 10 s on 4 vCPUs (Intel Xeon).", "r²SCAN single point, 2 runs (12 atoms): 15 s (54 k-points, spin-polarised) and 18 s (224 k-points) on 4 vCPUs (AMD EPYC).", "r²SCAN relaxation (12 atoms, 54 k-points, 7 steps): 17 s on 4 vCPUs (AMD EPYC).", "r²SCAN single point with band energies (12 atoms, 54 k-points, bands at 126 k-points): 7 s on 16 vCPUs (AMD EPYC).", "r²SCAN single point with band energies, 2 runs (12 atoms, 54 k-points): 7 s (bands at 10 k-points) and 10 s (bands at 20 k-points) on 4 vCPUs (AMD EPYC).", "Together these used 7.0 vCPU-minutes."]}}